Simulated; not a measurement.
{"material": "amorphous Hf₀.₈Zr₀.₂O₂ on monolayer MoTe₂", "family": "amorphous insulators on monolayer channels", "design": {"channel": "MoTe2", "host": "Hf", "guest": "Zr", "share": 0.2, "nitrogen": 0}, "what": "one periodic stack of amorphous Hf₀.₈Zr₀.₂O₂ and monolayer MoTe₂, with two interfaces", "formula": "Hf36Mo12Zr9H8O94Te24", "method": "A stack is periodic, with one perfect trigonal prismatic sheet of 12 formula units between the two faces of a film of the insulator. The film was melted and quenched alone by the learned potential PET-MAD, with every mass set to 25 u, and four hydrogens on each face, which extra anions balance (two H₂O in an oxide). Restraints kept it within 21 Å, the anions apart, and each hydrogen on an anion near its face. That potential, with D3's dispersion, laid the sheet on the film and set the stack's height. Then r²SCAN+rVV10 relaxed its atoms for up to about eight steps at Γ, and r²SCAN at one other k-point lined up the sheet and the film's middle by the potentials at their atoms. The insulator's edges are medians over 6 cells of the glass alone, which PET-MAD quenched and r²SCAN relaxed. They are from PBE0 with 1/ε∞ of exact exchange, in one snapshot of PET-MAD's zero-point and 300 K vibrations. The sheet is cut from the 2H crystal, as r²SCAN+rVV10 relaxes that. Its edges are the free sheet's in HSE06, each moved as spin–orbit coupling moves r²SCAN's. The code is our DFT code, but for the crystal, the spin–orbit shifts and the glass's ε∞, which are VASP's.", "check_against_measurements": {"summary": "This method failed its check, against 20 barriers for holes by photoemission on MoS₂ and WS₂ of one or more layers. A change of insulator was 1.31 eV off (root mean square), where 0.5 was allowed and predicting no change gives 1.28. The values were 1.0 eV off, and the worst, one each of TiO₂ and ZnO, 2.5 eV. Three changes of channel on silica were 0.95 eV off, against 0.57. Six conduction edges by internal photoemission were from 0.4 eV too low to 1.4 eV too high. These figures are from before hydrogen was tethered to the anions in the melt. The channel's gap, which the barrier for electrons subtracts, is unchecked, as are the density, the permittivity and the bonds.", "properties": {}}, "caveats": ["The barriers rest on the dipoles of the film's faces, which the potential and the assumed amount of hydrogen set, and the standard errors leave that out. The potential feels no long-range field, and nothing keeps a film unpolarised. So a stack's barriers are for the film's middle, between faces whose own can differ by 2 eV. An insulator that is grown on a sheet may meet it quite differently, and its screening of the sheet's gap isn't included.", "A stack has a gap if r²SCAN gives it over 0.3 eV at its one k-point. The others are averaged in, and the mean is unsound if they are the majority.", "By our own rule, a cell is partly crystallised if its cations' strongest Bragg peak is over half a perfect crystal's. Glassy ones have 0.15 to 0.4 of it, and some lie between.", "The hybrid's gaps of these glasses can miss those of real films by about 2 eV either way. Silica's is 9.9 eV against a measured 8.9 (Afanas'ev and Stesmans, 2000).", "The quick quench leaves defects in some films, such as molecules of water, or silicon with under four anions."], "this_stack": {"electron_barrier_ev": 1.822, "hole_barrier_ev": 2.871, "r2scan_gap_at_one_k_point_ev": 1.523}, "mean_of_all_stacks": {"electron_barrier_ev": 1.819, "hole_barrier_ev": 2.875, "percent_with_a_gap": 100.0}, "partly_crystallised": false, "strongest_bragg_peak_of_the_cations": 0.347, "closest_pair_across_without_hydrogen": {"atoms": "Te–O", "angstrom": 3.02}, "hydrogens_on_no_anion": 0, "quench_ps": 13.8, "structure_from_learned_potential": {"lattice_angstrom": [[12.271, 0.0, 0.0], [-6.135, 10.627, 0.0], [0.0, 0.0, 24.399]], "sites_fractional": [["Mo", 0.1634, 0.6539, 0.0719], ["Te", 0.8321, 0.3217, 0.9986], ["Te", 0.8308, 0.3195, 0.1467], ["Mo", 0.3299, 0.9877, 0.0708], ["Te", 0.9958, 0.6529, 0.9986], ["Te", 0.9974, 0.6552, 0.1457], ["Mo", 0.164, 0.1539, 0.0723], ["Te", 0.8285, 0.8194, 0.999], ["Te", 0.8325, 0.823, 0.1468], ["Mo", 0.33, 0.4871, 0.0736], ["Te", 0.9973, 0.1542, 0.9989], ["Te", 0.9975, 0.1543, 0.1459], ["Mo", 0.4985, 0.8217, 0.0717], ["Te", 0.1645, 0.4869, 0.9989], ["Te", 0.1631, 0.4883, 0.1465], ["Mo", 0.4954, 0.32, 0.0738], ["Te", 0.1617, 0.9868, 0.9975], ["Te", 0.1644, 0.9869, 0.1453], ["Mo", 0.6646, 0.6554, 0.0745], ["Te", 0.3308, 0.3215, 0.9992], ["Te", 0.329, 0.3199, 0.147], ["Mo", 0.8305, 0.9876, 0.0724], ["Te", 0.4973, 0.6515, 0.0003], ["Te", 0.4966, 0.6559, 0.1467], ["Mo", 0.6651, 0.1549, 0.0719], ["Te", 0.3303, 0.8193, 0.998], ["Te", 0.3318, 0.8227, 0.1442], ["Mo", 0.8322, 0.4864, 0.0735], ["Te", 0.4983, 0.1567, 0.9984], ["Te", 0.4961, 0.1518, 0.1449], ["Mo", 0.9967, 0.8209, 0.072], ["Te", 0.6644, 0.4869, 0.0027], ["Te", 0.6644, 0.4868, 0.1472], ["Mo", 0.9975, 0.3212, 0.0726], ["Te", 0.6648, 0.9877, 0.9977], ["Te", 0.6639, 0.9879, 0.1456], ["Hf", 0.6604, 0.704, 0.5894], ["O", 0.508, 0.7309, 0.7706], ["O", 0.6608, 0.2985, 0.5056], ["O", 0.9865, 0.5525, 0.6555], ["O", 0.6603, 0.4414, 0.7725], ["O", 0.9658, 0.4819, 0.4215], ["O", 0.0075, 0.6619, 0.338], ["Hf", 0.4893, 0.816, 0.3705], ["O", 0.8953, 0.5101, 0.7925], ["O", 0.6517, 0.853, 0.6141], ["Hf", 0.2972, 0.9064, 0.4154], ["O", 0.8305, 0.2219, 0.8181], ["Hf", 0.6214, 0.4202, 0.4554], ["O", 0.2999, 0.5209, 0.703], ["O", 0.2316, 0.6381, 0.5321], ["O", 0.6662, 0.8787, 0.4205], ["O", 0.4878, 0.0565, 0.4341], ["O", 0.1297, 0.3953, 0.4065], ["O", 0.9746, 0.946, 0.3128], ["O", 0.6068, 0.0024, 0.3556], ["O", 0.4799, 0.8134, 0.6835], ["O", 0.707, 0.2767, 0.7198], ["Hf", 0.0815, 0.2272, 0.4502], ["O", 0.5136, 0.399, 0.5252], ["Hf", 0.9499, 0.3438, 0.3711], ["O", 0.9179, 0.2518, 0.7098], ["O", 0.1566, 0.2655, 0.6747], ["Hf", 0.8943, 0.1204, 0.7803], ["O", 0.7517, 0.4242, 0.8731], ["O", 0.3851, 0.8619, 0.7805], ["O", 0.3027, 0.3595, 0.5884], ["Hf", 0.8923, 0.6382, 0.6142], ["O", 0.3313, 0.1923, 0.7918], ["O", 0.5427, 0.5599, 0.645], ["Hf", 0.5666, 0.1514, 0.3604], ["Hf", 0.4078, 0.729, 0.5117], ["O", 0.3497, 0.0673, 0.3626], ["O", 0.9705, 0.0292, 0.8215], ["O", 0.5453, 0.6799, 0.3682], ["O", 0.3191, 0.619, 0.3487], ["O", 0.3393, 0.5689, 0.4612], ["O", 0.4182, 0.0868, 0.7233], ["O", 0.33, 0.2297, 0.6875], ["O", 0.1019, 0.1413, 0.5242], ["O", 0.3063, 0.9373, 0.5042], ["O", 0.0949, 0.2619, 0.7746], ["Hf", 0.2276, 0.0384, 0.5276], ["O", 0.1237, 0.5532, 0.7444], ["Hf", 0.6205, 0.3563, 0.5812], ["O", 0.8999, 0.2158, 0.586], ["Hf", 0.9972, 0.6287, 0.7309], ["Hf", 0.7483, 0.3207, 0.7995], ["Hf", 0.3084, 0.7046, 0.7201], ["O", 0.5369, 0.2991, 0.3946], ["O", 0.8575, 0.7751, 0.4025], ["O", 0.0467, 0.4614, 0.3132], ["Hf", 0.6615, 0.8692, 0.7126], ["O", 0.7384, 0.7602, 0.6847], ["Zr", 0.8004, 0.6023, 0.8306], ["O", 0.9268, 0.2523, 0.4662], ["Hf", 0.167, 0.6452, 0.3279], ["O", 0.3804, 0.9489, 0.6341], ["Hf", 0.375, 0.0274, 0.802], ["Zr", 0.5311, 0.8765, 0.8265], ["O", 0.1995, 0.7, 0.2515], ["O", 0.4175, 0.8156, 0.4418], ["O", 0.6231, 0.1309, 0.5968], ["Zr", 0.1237, 0.5134, 0.4667], ["O", 0.7903, 0.5551, 0.4434], ["Zr", 0.0185, 0.8936, 0.8199], ["Hf", 0.7745, 0.2257, 0.6584], ["O", 0.9288, 0.1668, 0.3738], ["O", 0.989, 0.4621, 0.5287], ["O", 0.5506, 0.201, 0.8097], ["Hf", 0.1018, 0.5568, 0.5946], ["Zr", 0.5157, 0.0737, 0.5136], ["O", 0.6817, 0.0389, 0.6806], ["O", 0.0093, 0.7862, 0.6669], ["O", 0.2505, 0.6947, 0.6393], ["Hf", 0.3723, 0.442, 0.5141], ["O", 0.1413, 0.1378, 0.3942], ["Hf", 0.1014, 0.3878, 0.7145], ["O", 0.3093, 0.3483, 0.4411], ["O", 0.6877, 0.6652, 0.7873], ["O", 0.4699, 0.4401, 0.7373], ["O", 0.9198, 0.0186, 0.4534], ["O", 0.0491, 0.9056, 0.51], ["Hf", 0.3664, 0.4198, 0.6669], ["O", 0.739, 0.7863, 0.5108], ["Hf", 0.1874, 0.1722, 0.7444], ["O", 0.5436, 0.3074, 0.656], ["Hf", 0.4992, 0.284, 0.7461], ["O", 0.4687, 0.988, 0.8701], ["O", 0.7188, 0.5501, 0.5793], ["Zr", 0.9748, 0.6657, 0.4128], ["O", 0.3536, 0.478, 0.8431], ["Hf", 0.0062, 0.9534, 0.3908], ["O", 0.7885, 0.3646, 0.6001], ["O", 0.1848, 0.7788, 0.7189], ["Zr", 0.3788, 0.5151, 0.3868], ["O", 0.2099, 0.0052, 0.6134], ["O", 0.9802, 0.0418, 0.6091], ["Zr", 0.7657, 0.0747, 0.4179], ["Hf", 0.6892, 0.7283, 0.4314], ["O", 0.6986, 0.1046, 0.4917], ["O", 0.5297, 0.7523, 0.8772], ["Hf", 0.0886, 0.2485, 0.5911], ["O", 0.9378, 0.7375, 0.7722], ["Zr", 0.9366, 0.912, 0.6697], ["O", 0.6953, 0.9672, 0.7881], ["O", 0.7526, 0.2374, 0.3828], ["O", 0.6315, 0.5669, 0.878], ["O", 0.5487, 0.5403, 0.4414], ["O", 0.8579, 0.992, 0.7162], ["O", 0.3193, 0.148, 0.4673], ["Hf", 0.9259, 0.947, 0.5324], ["Hf", 0.5452, 0.9447, 0.6232], ["Hf", 0.334, 0.2091, 0.3927], ["O", 0.1997, 0.9489, 0.83], ["O", 0.9105, 0.7579, 0.8739], ["O", 0.8086, 0.5737, 0.6882], ["Hf", 0.187, 0.827, 0.6382], ["O", 0.1013, 0.4104, 0.6293], ["O", 0.3346, 0.8352, 0.3478], ["O", 0.8633, 0.7962, 0.5949], ["O", 0.3635, 0.3645, 0.3374], ["O", 0.5695, 0.1952, 0.2841], ["Hf", 0.6566, 0.574, 0.7151], ["Hf", 0.8274, 0.2776, 0.5279], ["O", 0.1569, 0.3697, 0.5161], ["O", 0.1142, 0.8761, 0.4069], ["Hf", 0.5215, 0.6166, 0.8305], ["O", 0.4874, 0.631, 0.5448], ["O", 0.1612, 0.6912, 0.4265], ["O", 0.0687, 0.711, 0.5779], ["O", 0.0805, 0.9942, 0.7291], ["O", 0.4349, 0.162, 0.5632], ["Hf", 0.3893, 0.1198, 0.6438], ["O", 0.4978, 0.9033, 0.5437], ["H", 0.9296, 0.8678, 0.2933], ["H", 0.5257, 0.1688, 0.2498], ["H", 0.1264, 0.6604, 0.2283], ["H", 0.3888, 0.3712, 0.2997], ["H", 0.4217, 0.9553, 0.9038], ["H", 0.6141, 0.5332, 0.9147], ["H", 0.6727, 0.3852, 0.8924], ["H", 0.2976, 0.3922, 0.8331]]}, "structure_after_r2scan": {"lattice_angstrom": [[12.271, 0.0, 0.0], [-6.135, 10.627, 0.0], [0.0, 0.0, 24.399]], "sites_fractional": [["Mo", 0.1463, 0.6132, 0.0683], ["Te", 0.8112, 0.2786, 0.9945], ["Te", 0.8105, 0.2774, 0.1442], ["Mo", 0.3078, 0.9414, 0.0676], ["Te", 0.9759, 0.6107, 0.9954], ["Te", 0.9774, 0.6119, 0.1413], ["Mo", 0.1446, 0.1117, 0.0691], ["Te", 0.8076, 0.7774, 0.9949], ["Te", 0.8108, 0.7796, 0.1436], ["Mo", 0.3087, 0.4426, 0.0698], ["Te", 0.9775, 0.1121, 0.9955], ["Te", 0.977, 0.1117, 0.1426], ["Mo", 0.4772, 0.7791, 0.0672], ["Te", 0.1439, 0.4443, 0.9952], ["Te", 0.143, 0.4461, 0.1431], ["Mo", 0.4727, 0.2772, 0.0703], ["Te", 0.1411, 0.944, 0.9944], ["Te", 0.1431, 0.9431, 0.1423], ["Mo", 0.6441, 0.6134, 0.0704], ["Te", 0.3093, 0.2781, 0.9951], ["Te", 0.308, 0.277, 0.1443], ["Mo", 0.8103, 0.9442, 0.0689], ["Te", 0.4757, 0.6086, 0.9959], ["Te", 0.4757, 0.613, 0.1427], ["Mo", 0.6464, 0.1134, 0.069], ["Te", 0.3103, 0.7772, 0.9929], ["Te", 0.3139, 0.7798, 0.1414], ["Mo", 0.8103, 0.4418, 0.0696], ["Te", 0.4766, 0.1125, 0.9967], ["Te", 0.4746, 0.1083, 0.1415], ["Mo", 0.9745, 0.7784, 0.0685], ["Te", 0.6416, 0.4435, 0.9991], ["Te", 0.6429, 0.444, 0.1435], ["Mo", 0.9759, 0.2789, 0.0692], ["Te", 0.6457, 0.9469, 0.9946], ["Te", 0.6432, 0.9444, 0.1421], ["Hf", 0.6659, 0.713, 0.591], ["O", 0.52, 0.7351, 0.7668], ["O", 0.66, 0.3068, 0.5074], ["O", 0.996, 0.5622, 0.6547], ["O", 0.6536, 0.44, 0.7715], ["O", 0.9715, 0.4913, 0.4226], ["O", 0.0067, 0.6655, 0.3395], ["Hf", 0.4939, 0.8256, 0.3707], ["O", 0.8932, 0.5178, 0.7888], ["O", 0.6542, 0.8625, 0.6156], ["Hf", 0.3008, 0.9122, 0.417], ["O", 0.8207, 0.2252, 0.8145], ["Hf", 0.6241, 0.4287, 0.4572], ["O", 0.3006, 0.5322, 0.7032], ["O", 0.2407, 0.653, 0.5312], ["O", 0.6692, 0.8864, 0.4238], ["O", 0.4931, 0.0638, 0.435], ["O", 0.1367, 0.407, 0.4076], ["O", 0.9888, 0.9607, 0.3181], ["O", 0.6145, 0.0119, 0.358], ["O", 0.4855, 0.8278, 0.6844], ["O", 0.7161, 0.2861, 0.7179], ["Hf", 0.0881, 0.24, 0.4516], ["O", 0.5192, 0.4136, 0.5279], ["Hf", 0.9559, 0.3535, 0.3721], ["O", 0.9217, 0.2585, 0.7074], ["O", 0.154, 0.2749, 0.6772], ["Hf", 0.8922, 0.1351, 0.7751], ["O", 0.7632, 0.4383, 0.8715], ["O", 0.3939, 0.8594, 0.7821], ["O", 0.306, 0.3708, 0.5911], ["Hf", 0.8994, 0.6459, 0.6139], ["O", 0.3154, 0.2333, 0.8001], ["O", 0.5411, 0.5675, 0.6463], ["Hf", 0.5729, 0.1599, 0.3627], ["Hf", 0.4172, 0.7426, 0.5121], ["O", 0.3489, 0.0747, 0.368], ["O", 0.0036, 0.0601, 0.8095], ["O", 0.5493, 0.6896, 0.3697], ["O", 0.3237, 0.6292, 0.3488], ["O", 0.3464, 0.5815, 0.4619], ["O", 0.4069, 0.1006, 0.7296], ["O", 0.327, 0.2441, 0.6952], ["O", 0.1139, 0.1573, 0.5256], ["O", 0.3098, 0.9553, 0.5048], ["O", 0.0894, 0.2853, 0.7762], ["Hf", 0.2358, 0.0603, 0.529], ["O", 0.1281, 0.5679, 0.7456], ["Hf", 0.6193, 0.3669, 0.5843], ["O", 0.9055, 0.2311, 0.5861], ["Hf", 0.0037, 0.6399, 0.7297], ["Hf", 0.7407, 0.3282, 0.7972], ["Hf", 0.3146, 0.7141, 0.719], ["O", 0.546, 0.3096, 0.3952], ["O", 0.8616, 0.7826, 0.4061], ["O", 0.0534, 0.4708, 0.3143], ["Hf", 0.6671, 0.874, 0.7101], ["O", 0.7429, 0.7635, 0.6815], ["Zr", 0.8095, 0.6147, 0.8295], ["O", 0.9332, 0.2661, 0.4674], ["Hf", 0.1698, 0.6543, 0.3285], ["O", 0.39, 0.9718, 0.6393], ["Hf", 0.3844, 0.0159, 0.8026], ["Zr", 0.544, 0.8702, 0.8284], ["O", 0.1894, 0.7099, 0.2525], ["O", 0.4213, 0.8252, 0.4421], ["O", 0.6336, 0.1432, 0.5952], ["Zr", 0.1305, 0.5251, 0.4672], ["O", 0.7939, 0.5612, 0.4472], ["Zr", 0.0322, 0.9083, 0.8169], ["Hf", 0.7791, 0.2351, 0.6564], ["O", 0.9392, 0.1781, 0.377], ["O", 0.9958, 0.4752, 0.5295], ["O", 0.5413, 0.2054, 0.8127], ["Hf", 0.1126, 0.5718, 0.5936], ["Zr", 0.5201, 0.09, 0.5145], ["O", 0.6874, 0.05, 0.6811], ["O", 0.0151, 0.7917, 0.6664], ["O", 0.2613, 0.7116, 0.638], ["Hf", 0.3767, 0.4539, 0.516], ["O", 0.1497, 0.1429, 0.4021], ["Hf", 0.103, 0.4037, 0.7143], ["O", 0.3127, 0.3603, 0.4429], ["O", 0.7002, 0.6698, 0.7829], ["O", 0.4727, 0.4661, 0.7438], ["O", 0.922, 0.0301, 0.4563], ["O", 0.0582, 0.9255, 0.5072], ["Hf", 0.3681, 0.4285, 0.67], ["O", 0.7432, 0.7949, 0.5123], ["Hf", 0.1698, 0.1808, 0.7511], ["O", 0.5403, 0.3276, 0.6594], ["Hf", 0.4742, 0.2914, 0.7581], ["O", 0.4799, 0.982, 0.8685], ["O", 0.7201, 0.5633, 0.5842], ["Zr", 0.9782, 0.6734, 0.414], ["O", 0.354, 0.4808, 0.8458], ["Hf", 0.012, 0.9602, 0.3963], ["O", 0.7904, 0.3796, 0.5999], ["O", 0.1959, 0.794, 0.7183], ["Zr", 0.3822, 0.5247, 0.3876], ["O", 0.2132, 0.0201, 0.614], ["O", 0.9846, 0.054, 0.6087], ["Zr", 0.7729, 0.0842, 0.4199], ["Hf", 0.6921, 0.7362, 0.4331], ["O", 0.7037, 0.1181, 0.4916], ["O", 0.539, 0.74, 0.8731], ["Hf", 0.0938, 0.2614, 0.593], ["O", 0.9523, 0.7519, 0.7713], ["Zr", 0.9472, 0.923, 0.6689], ["O", 0.7058, 0.9694, 0.788], ["O", 0.7595, 0.2472, 0.3825], ["O", 0.6333, 0.5648, 0.8728], ["O", 0.5523, 0.5486, 0.4422], ["O", 0.8632, 0.9993, 0.7136], ["O", 0.3468, 0.178, 0.4734], ["Hf", 0.9301, 0.9569, 0.5335], ["Hf", 0.549, 0.9582, 0.6243], ["Hf", 0.342, 0.221, 0.3965], ["O", 0.2133, 0.9606, 0.8275], ["O", 0.9188, 0.7761, 0.8705], ["O", 0.8188, 0.5824, 0.6887], ["Hf", 0.1959, 0.842, 0.6384], ["O", 0.1084, 0.4242, 0.6288], ["O", 0.3407, 0.8462, 0.348], ["O", 0.8736, 0.8083, 0.594], ["O", 0.3702, 0.3724, 0.3399], ["O", 0.5609, 0.1875, 0.2854], ["Hf", 0.6608, 0.5738, 0.7119], ["Hf", 0.8321, 0.2915, 0.5281], ["O", 0.1636, 0.3842, 0.5173], ["O", 0.1172, 0.8796, 0.4084], ["Hf", 0.5212, 0.6041, 0.8217], ["O", 0.4933, 0.6419, 0.5459], ["O", 0.1668, 0.6999, 0.426], ["O", 0.0765, 0.7232, 0.5778], ["O", 0.0918, 0.0027, 0.7252], ["O", 0.4424, 0.1773, 0.5693], ["Hf", 0.387, 0.1379, 0.6494], ["O", 0.4963, 0.916, 0.545], ["H", 0.9657, 0.8917, 0.2934], ["H", 0.5069, 0.1495, 0.2544], ["H", 0.1118, 0.6675, 0.2318], ["H", 0.3983, 0.3774, 0.3027], ["H", 0.4946, 0.0239, 0.9037], ["H", 0.6071, 0.5245, 0.9082], ["H", 0.6949, 0.4062, 0.8975], ["H", 0.2927, 0.3933, 0.842]]}, "definitions": "The barrier for holes is the channel's valence edge less the insulator's, and that for electrons is the insulator's conduction edge less the channel's. By our own rule, the glass's valence edge passes over one filled level for every 20 anions, which in oxides usually puts it 0.2 to 0.7 eV under the highest, and with nitrogen can put it further. Its conduction edge passes over up to as many empty levels that are spread over fewer than ten atoms.", "run_times": ["r²SCAN and HSE06 on the channel in our DFT code, 2 runs (3 to 12 atoms): 17 to 235 s each on 16 vCPUs (AMD EPYC, Intel Xeon).", "melt, quench and vibrations of the glass with PET-MAD, 6 runs (105 atoms): 1,433 to 2,146 s each on 4 vCPUs (AMD EPYC).", "r²SCAN relaxation of the glass in our DFT code, 6 runs (105 atoms): 159 to 619 s each on 16 vCPUs (AMD EPYC, Intel Xeon).", "levels of the glass in our DFT code, once with HSE06 and twice with dielectric-dependent PBE0, 6 runs (105 atoms): 418 to 557 s each on 16 vCPUs (AMD EPYC).", "melt and quench of the film with PET-MAD, 16 runs (147 atoms): 833 to 2,819 s each on 4 vCPUs (AMD EPYC, Intel Xeon).", "relaxation of the sheet on the film with PET-MAD and D3, 16 runs (183 atoms): 457 to 833 s each on 4 vCPUs (AMD EPYC).", "r²SCAN+rVV10 relaxation of the stack in our DFT code, 16 runs (183 atoms): 135 to 378 s each on 16 vCPUs (AMD EPYC, Intel Xeon)."]}